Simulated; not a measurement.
{"film": "amorphous Ga–Zn oxide (Ga:Zn = 5:1)", "defect": "one added H", "method": "Plane-wave PAW DFT in VASP 6.6.1, with the potentials In_d, Ga_d_GW, Zn, O and H, at 450 eV, in a periodic amorphous cell of about 72 metal atoms, made self-consistent at the one k-point (¼, ¼, ¼). Each run begins with a rough one in PBEsol, which in a charged cell gives a BRMIX warning, as it starts from neutral atoms. Every run is a single point at a structure that r²SCAN relaxed in our DFT code, in a cell that a learned potential had quenched. A defect's structure is a minimum from a search about one site. It needn't be the lowest there, nor its charge the stable one. The cell has one defect for about 100 O, and a uniform background cancels any charge. Its O are matched to the perfect film's by the least movement, which also names any vacant site, and a distance from the defect is from the nearest of that site and its H. r²SCAN and LAK are meta-GGAs, and HSE06 is a screened hybrid. A quadrupole coupling, as NMR sees it, is C_Q = eQV_zz/h, where V_zz is the largest principal value in size of the electric field gradient at the nucleus, with the atoms at rest and no spin. η is that tensor's asymmetry, from 0 to 1, and near 1 the sign of C_Q means little. Q is 2.85783 for ²H, −25.58 for ¹⁷O, 772 for ¹¹⁵In, 107 for ⁷¹Ga and 122 for ⁶⁷Zn, in mb (Pyykkö, Mol. Phys. 116, 1328, 2018), the last good to 8%. The cores are frozen, so their polarisation is left out. The atoms described are any H, any hydroxyl's O, the nearest metal to any H on metal and, where electrons are trapped, the nearby metal or pair of metals whose spheres gain most s electrons in r²SCAN. Beside an H, those must also match the metals that hold the electrons in our DFT code. If that leaves no O or no metal, the most changed one is added, which is that within 4 Å whose 1s level the defect moves most, up or down. In, Ga and Zn count as bonded to O within 2.65, 2.35 and 2.5 Å, and to H within 2.45, 2.2 and 2.25, and H to O within 1.3.", "film's_making": "The film is modelled by 8 cubic, periodic and stoichiometric cells of 174 atoms, with no surface and no hydrogen of their own. A learned potential cooled each from a melt, at 10 K/ps from 1,900 to 700 K, at no pressure. r²SCAN relaxed the cells to zero pressure, though a cube keeps a shear stress of about 1 GPa, and aged them: it put a vacancy (neutral, and +2) or a proton at each O, or a hydride beside each metal atom, relaxed, undid that and relaxed again, and kept any form that was over 0.04 eV lower with no O–O or metal–metal bond. A wider search can still find lower ones. A sputtered or ALD film isn't made so, and its structure may differ.", "known_errors": "Against PySCF's r²SCAN with all electrons in 11 small molecules, the gradients at In, Ga and Zn were on average 10 to 12% too small with the usual potentials, and 2 to 4% with semicore ones, which free the next s and p shells. With either they were about 4% too small at O, and 3% too large at H. In four cells of amorphous InGaZnO₄, semicore potentials raised In's by 10%, Ga's by 9% and Zn's by 4%. No value here is corrected for that. In five defects' cells with the usual potentials, a cutoff of 600 eV or four k-points moved an element's in r²SCAN by under 1% on average. No larger cell was tried, and no second code has repeated a film.", "lab_check": "Against seven measured couplings of Zn, Ga and O in crystalline oxides and hydroxides, r²SCAN's median miss was 20%, which misses our bar of 15%, LAK's 20% and HSE06's 18%. r²SCAN's were 20 to 26% too small at three Ga, 43% at the one Zn, and up to 17% too large at three O. With semicore potentials, which we tried afterwards, its median miss was 18%. We found none at In or H, or in a film.", "series": "Quadrupole couplings: added H atoms in amorphous Ga–Zn oxide (Ga:Zn = 5:1)", "cell": {"name": "cell 1, site 151", "atoms_with_no_defect": "Ga60 Zn12 O102", "side_Å": 12.77, "film's_density_g/cm³": 5.2}, "charge": "+1", "hydrogen_is": "a hydroxyl", "atoms_within_4_Å_of_the_defect_or_described_below,_by_their_numbers_in_this_cell,_xyz_in_Å": "H 174: 0.00 0.00 0.00; O 168: -0.37 0.44 0.82; O 141: 0.82 -0.46 -1.31; Zn 62: 0.56 1.34 -1.96; Ga 4: -1.50 -0.50 2.02; Ga 35: -1.23 2.12 0.82; Zn 63: 1.74 -1.72 1.41; O 157: 0.05 2.77 -0.65; Zn 66: 2.71 -0.10 -0.85; O 167: 0.20 -1.44 2.63; O 129: -0.90 -2.56 -1.40; O 121: -2.56 -1.54 0.90; Ga 3: 0.39 -1.58 -2.70; O 151: -1.31 1.28 -2.61; O 119: 3.00 -0.33 1.05; O 150: 2.41 1.86 -1.37; O 89: -2.46 1.11 2.10; Ga 54: -2.61 -2.17 -0.82; O 155: -2.52 2.38 -0.51; O 100: 2.04 2.37 1.59; O 117: 1.99 -2.99 0.00; Ga 32: 1.75 3.21 -0.01; Ga 19: 0.53 -3.62 -0.90; O 85: -0.51 3.12 2.19; Ga 48: -3.12 1.03 -2.05; O 158: -3.42 -0.80 -1.77; Ga 6: 0.94 2.27 3.12", "nuclei": [{"nucleus": "²H of atom 174", "is": "a hydroxyl's H", "neighbours_(and_how_many_O_each_metal_has)": "nearest O at 1.004 and 1.61 Å; its O has Ga at 1.89 Å (5 O), Ga at 1.90 Å (5 O)", "C_Q_MHz": {"r²SCAN": 0.179, "LAK": 0.176, "HSE06": 0.178}, "η": {"r²SCAN": 0.11, "LAK": 0.12, "HSE06": 0.11}}, {"nucleus": "¹⁷O of atom 168", "is": "a hydroxyl's O", "neighbours_(and_how_many_O_each_metal_has)": "Ga at 1.89 Å (5 O), Ga at 1.90 Å (5 O); H at 1.004 Å", "from_the_defect_Å": 1.0, "in_the_perfect_film": "Ga at 1.85 Å (5 O), Ga at 1.86 Å (5 O), Zn at 1.99 Å (4 O)", "moved_from_there_Å": 0.15, "in_the_perfect_film_in_r²SCAN": {"C_Q_MHz": 3.04, "η": 0.58}, "C_Q_MHz": {"r²SCAN": 5.46, "LAK": -5.55, "HSE06": 5.64}, "η": {"r²SCAN": 1.0, "LAK": 0.9, "HSE06": 0.96}}, {"nucleus": "⁶⁷Zn of atom 63", "is": "the most changed metal within 4 Å", "neighbours": "O at 1.90, 1.91 and 1.99 Å; nearest metal Zn at 2.94 Å", "from_the_defect_Å": 2.82, "in_the_perfect_film": "O at 1.93, 1.95, 2.04 and 2.32 Å; nearest metal Zn at 2.81 Å", "moved_from_there_Å": 0.63, "in_the_perfect_film_in_r²SCAN": {"C_Q_MHz": 28.8, "η": 0.27}, "C_Q_MHz": {"r²SCAN": 45.7, "LAK": 46.7, "HSE06": 46.2}, "η": {"r²SCAN": 0.08, "LAK": 0.08, "HSE06": 0.07}}], "other_atoms_within_4_Å": {"columns": "the atom (and its neighbours), its distance from the defect in Å, C_Q in MHz in the perfect film in r²SCAN, the same here in r²SCAN, LAK and HSE06, and η here in r²SCAN", "rows": ["O 141 (GaZn2, was GaZn3) 1.61 3.68 -3.05 -2.90 -3.16 0.87", "Zn 62 (4 O) 2.44 -29.5 33.0 33.6 33.2 0.08", "Ga 4 (5 O) 2.57 12.8 8.4 8.4 8.7 0.52", "Ga 35 (5 O) 2.59 14.9 -16.3 -16.7 -16.9 0.34", "O 157 (Ga2Zn2) 2.84 -2.10 3.14 3.03 3.21 0.31", "Zn 66 (4 O) 2.84 -12.9 17.8 18.1 18.1 0.24", "O 167 (Ga2Zn2) 3.01 -1.69 -2.60 -2.48 -2.66 0.32", "O 129 (Ga3) 3.05 5.89 6.03 5.60 6.23 0.69", "O 121 (Ga2Zn) 3.12 5.83 5.89 5.49 6.08 0.47", "Ga 3 (5 O) 3.15 -19.2 -16.0 -16.3 -16.6 0.49", "O 151 (Ga2Zn2) 3.19 2.40 3.50 3.30 3.67 0.62", "O 119 (GaZn2) 3.20 4.56 5.23 4.93 5.36 0.52", "O 150 (Ga2Zn2, was Ga2Zn) 3.34 4.55 -1.85 -1.66 -2.01 0.66", "O 89 (Ga3) 3.42 5.76 6.10 5.76 6.27 0.69", "Ga 54 (4 O) 3.49 10.0 7.6 7.5 7.8 0.66", "O 155 (Ga3Zn) 3.50 2.58 2.37 2.26 2.48 0.42", "O 100 (Ga3) 3.50 4.71 4.79 4.46 5.01 0.73", "O 117 (GaZn2) 3.59 6.26 6.28 5.97 6.40 0.02", "Ga 32 (5 O) 3.66 -7.7 -7.8 -7.9 -8.1 0.94", "Ga 19 (4 O) 3.77 26.4 26.0 26.0 26.9 0.44", "O 85 (Ga3) 3.85 4.84 5.20 4.94 5.32 0.57", "Ga 48 (5 O) 3.87 23.1 21.2 21.4 22.0 0.84", "O 158 (Ga3) 3.94 6.18 6.19 5.81 6.39 0.39", "Ga 6 (5 O) 3.97 24.6 23.2 23.3 24.0 0.35"]}, "run_times": ["r²SCAN ground state, with core levels and field gradients, in VASP, 2 runs (174 to 175 atoms): 363 to 551 s each on 16 vCPUs (AMD EPYC, Intel Xeon).", "LAK ground state, with core levels and field gradients, in VASP (175 atoms): 858 s on 16 vCPUs (AMD EPYC).", "HSE06 ground state, with core levels and field gradients, in VASP (175 atoms): 3,930 s on 16 vCPUs (AMD EPYC)."]}